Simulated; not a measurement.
{"formula": "Hf2BiSb", "space_group": "P4mm", "property": "orbital make-up of the electronic states", "method": {"name": "r²SCAN, with Löwdin's projections of the states", "program": "our DFT code", "known_error": "In our tests on 61 crystals, our DFT code and VASP agreed within 0.05 eV on a centre and 1 point on a share nine times in ten, but another choice of orbitals often changes a share by 10 to 60% of itself, and typically moves a centre by 0.1 eV, or by 0.3 for an early metal's d and 0.7 for a metal's p."}, "notes": ["Our DFT code projects the states on free atoms' orbitals, made orthogonal by Löwdin's method, and our own script averages over energy, so counts and shares are approximate.", "A shell's centre is the mean energy of the middle 80% of its filled states, over all its element's atoms, and its marks are the means around their 10% and 90% points. Its count includes its share of the bonds, so a formally empty shell has one too.", "Energies are from the Fermi level, and states are counted down to −17 eV. A shell may have gaps between its marks, so its centre is a mean and needn't be a level. Weight in a distant band can pull a mark far out, and the centre too.", "Densities of states are of both spins, and are converged to about 5%, except beside narrow peaks and in dips. Those at the Fermi level are averaged over about 0.1 eV, so beside a steep edge they take in its tail.", "The rest of the states lies in shells that aren't named, such as most elements' outer s, or in no orbital, as between the atoms. Most metals' empty p shells aren't projected on, so their neighbours' counts and shares take in part of that weight.", "These states are calculated without spin–orbit coupling, which would split Bi 6p, Hf 5d and Sb 5p."], "values": {"filled_shells": {"Hf 5d": {"electrons_per_atom": 3.1, "centre_eV": -1.85, "lower_mark_eV": null, "upper_mark_eV": -0.3}, "Bi 6s": {"electrons_per_atom": 1.7, "centre_eV": -10.86, "lower_mark_eV": -11.8, "upper_mark_eV": -6.3}, "Bi 6p": {"electrons_per_atom": 3.4, "centre_eV": -2.56, "lower_mark_eV": -4.8, "upper_mark_eV": -0.8}, "Sb 5s": {"electrons_per_atom": 1.6, "centre_eV": -9.25, "lower_mark_eV": -10.3, "upper_mark_eV": -4.6}, "Sb 5p": {"electrons_per_atom": 3.5, "centre_eV": -2.69, "lower_mark_eV": -4.8, "upper_mark_eV": -0.9}}, "states_at_the_fermi_level_per_eV_per_atom": 0.58, "mean_states_per_eV_per_atom_in_ranges_from_the_fermi_level": {"−1.5 to 0 eV": 0.84, "−0.3 to 0 eV": 0.71, "0 to 0.3 eV": 0.46, "0 to 1.5 eV": 0.39}, "shares_at_the_fermi_level_percent": {"Hf 5d": 63, "Bi 6p": 15, "Sb 5p": 13, "Sb 5s": 2, "Bi 6s": 1, "the rest": 6}, "states_at_the_fermi_level_per_eV_per_atom_of_its_element": {"Hf 5d": 0.73, "Bi 6s": 0.025, "Bi 6p": 0.36, "Sb 5s": 0.035, "Sb 5p": 0.31}}, "structure": {"cell": {"a": 3.826, "c": 6.892}, "sites": [["Hf", "1a", 0, 0, 0], ["Hf", "1b", 0.5, 0.5, 0.2682], ["Bi", "1a", 0, 0, 0.4514], ["Sb", "1b", 0.5, 0.5, 0.8392]], "relaxed_in": "r²SCAN", "starting_structure": "a calculated one from the Alexandria database"}, "ground_state": {"method": "r²SCAN", "program": "our DFT code", "energy_above_hull_meV_per_atom": 85, "magnetic_order": "none"}, "repeats": [{"of": "the analysis of the shells", "report": ["Where the record gives no value, any figure that this repeat has for it isn't a value either.", "Our own script projected VASP's r²SCAN states of our DFT code's structure on free atoms' orbitals, made orthogonal by Löwdin's method, so counts and shares are approximate.", "Filled states per atom, of the shells that this analysis covers, with their centre, and in brackets their mean energies around the 10% and the 90% mark: Hf 5d, 3.1 electrons at −1.85 eV (−6.35 to −0.33); Bi 6s, 1.7 electrons at −10.87 eV (−11.77 to −6.21); Bi 6p, 3.4 electrons at −2.56 eV (−4.72 to −0.76); Sb 5s, 1.6 electrons at −9.23 eV (−10.28 to −4.47); Sb 5p, 3.5 electrons at −2.69 eV (−4.74 to −0.89).", "Energies are from the Fermi level, and states are counted down to −17 eV. A shell may have gaps between its marks, and a little weight in a distant band can pull either one far out."]}, {"of": "the analysis of the Fermi level", "report": ["Where the record gives no value, any figure that this repeat has for it isn't a value either.", "Our own script projected VASP's r²SCAN states of our DFT code's structure on free atoms' orbitals, made orthogonal by Löwdin's method, so counts and shares are approximate.", "States at the Fermi level, per eV and per atom of each element: Hf 5d 0.727, Bi 6s 0.025, Bi 6p 0.355, Sb 5s 0.036 and Sb 5p 0.306. So the states there are 63% Hf 5d, 1% Bi 6s, 15% Bi 6p, 2% Sb 5s, 13% Sb 5p and 6% in other orbitals.", "All the states, of both spins, per eV and atom: 0.579 at the Fermi level. Below it they average 0.717 over 0.3 eV and 0.844 over 1.5 eV, and above it 0.466 and 0.393.", "Within 1.5 eV of the Fermi level, and averaged over about 0.1 eV, that density is highest (1.23) at −0.85 eV, and stays above half of that from −2.98 to −0.03 eV, which reaches beyond those 1.5 eV. It is lowest (0.24) at +1.25 eV."]}], "notes_on_the_results": {"notes": ["Part of Hf 5d lies far down, among the s bands, which pull its lower mark down to −6.3 eV, so that isn't given as a value.", "Within 1.5 eV of the Fermi level the density of states, per eV and atom and averaged over about 0.1 eV, is highest (1.23) at −0.85 eV. It stays above half of that from −2.98 to −0.03 eV, which reaches beyond those 1.5 eV. Within 1.5 eV of the Fermi level it is lowest (0.24) at +1.25 eV."]}, "run_times": {"this_property": ["Our DFT code, r²SCAN single point with density of states (4 atoms, 405 k-points, 2,890-point k-mesh for the density of states): 40 s on 4 vCPUs (AMD EPYC)."]}}